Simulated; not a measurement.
{"formula": "CdZn3Se4", "space_group": "Amm2", "property": "point defect", "of": {"defect": "interstitial Se"}, "method": {"name": "HSE06 supercell at one k-point, with the atoms held where r²SCAN+rVV10 left them after a search in PBEsol, and corrected for its size", "program": "VASP 6.6.1, with our DFT code for the band gap and the permittivities, and pydefect 0.10.1 for the correction"}, "notes": ["Charges from +2 to −2 were calculated, in a supercell of 48 atoms whose images lie 10.8 Å apart. There, at one mean-value k-point, away from Γ, VASP relaxed 17 defect structures with PBEsol, and then, with r²SCAN+rVV10, the best at each charge that the defect held. A relaxation stops, often at its first step in the second functional, once it is predicted to gain under 4 meV more in the first or 8 meV in the second, and that gain is counted. One that runs out of steps may have up to 50 meV left. The size correction (after Kumagai and Oba) uses a static permittivity of 9.6 to 9.7 by axis.", "Each charge's spin was chosen at a k-point that splits degenerate levels, and in PBEsol unless another came close there, so a higher one may be the true one. Only its likeliest places were calculated, so a lower one may have been missed. Only the nearest neighbours are listed, so longer bonds may be left out.", "The remaining notes are on the crystal's structure and ground state.", "The gap in r²SCAN+rVV10 is typically 20 to 30% too narrow, by our tests."], "caution": "The crystal's structure or ground state is in some doubt; see the notes after the results.", "structure": {"cell": {"a": 4.057, "b": 8.147, "c": 11.548}, "sites": [["Cd", "2a", 0, 0, 0], ["Zn", "2a", 0, 0, 0.4969], ["Zn", "4e", 0.5, 0.2486, 0.2477], ["Se", "2b", 0.5, 0, 0.3722], ["Se", "2b", 0.5, 0, 0.8606], ["Se", "4d", 0, 0.2381, 0.6284]], "relaxed_in": "r²SCAN+rVV10", "starting_structure": "a calculated one from the Materials Project"}, "values": {"host_band_gap_eV": 2.03, "stable_charges": [1, 0], "transition_levels": [{"charges": "+1/0", "above_valence_band_eV": 0.16, "below_conduction_band_eV": 1.87}]}, "ground_state": {"method": "r²SCAN+rVV10", "program": "our DFT code", "energy_above_hull_meV_per_atom": 19, "magnetic_order": "none"}, "notes_on_the_results": {"notes": ["VASP then ran HSE06 on three of the defect's structures and on the perfect cell, with the atoms held. Those are the states that were stable in r²SCAN or might become so, and the hybrid hasn't tested any other charge. The valence-band top is the perfect cell's highest level, moved by r²SCAN's step from its k-point to the true top, and the gap of 2.0 eV is HSE06's by our DFT code.", "As the Fermi level rises through the gap, the defect's charge goes from +1 to 0. (+1/0) lies 0.16 eV above the valence-band top and 1.87 eV below the conduction-band bottom. No negative state was found to be stable in the gap.", "Counting from the valence-band top, the study from r²SCAN+rVV10's energies, in the same gap, has (+1/0) at 0.19 eV.", "At a charge of 0, it has 1 Se at 2.32 Å and 2 Zn at 2.40 to 2.45 Å, and one Se atom has moved 1.2 Å away from it. At a charge of +1, with one unpaired electron and 65% of the atoms' spin on two Se, it has 1 Se at 2.27 Å and 2 Zn at 2.44 to 2.59 Å, and one Se atom has moved 1.0 Å away from it.", "The remaining notes are on the crystal's structure and ground state.", "Another structure of this formula, one from the Materials Project in space group P-43m, lies 6 meV per atom below the crystal."], "on_the_method": {"known_error": "This sort of defect wasn't checked systematically, but donors' levels deeper than 0.1 eV were 0.3 eV from measured ones on average, and anion vacancies' 0.5 eV."}}, "run_times": {"this_property": ["Our DFT code, r²SCAN single point, 2 runs (8 atoms): 9 s (54 k-points) and 20 s (224 k-points) on 4 vCPUs (AMD EPYC).", "Our DFT code, r²SCAN single point with band energies, 2 runs (8 atoms, 54 k-points): 8 s (bands at 4 k-points) and 14 s (bands at 76 k-points) on 4 vCPUs (AMD EPYC).", "Our DFT code, HSE06 single point (8 atoms, 54 k-points): 24 s on 16 vCPUs (AMD EPYC).", "Our DFT code, r²SCAN single point with band energies (8 atoms, 96 k-points, bands at 4 k-points): 11 s on 4 vCPUs (Intel Xeon).", "Our DFT code, r²SCAN DFPT Γ-point phonons, permittivity and Born charges with their ground state (8 atoms, 80 k-points, 539-point k-mesh for the density and further k-points of its own for the field's response): 2.6 min on 16 vCPUs (Intel Xeon).", "pydefect, finite-size charge corrections, 18 runs: 1 to 3 s each on 4 vCPUs, summing to 43 s.", "Its runs, timed or not, include those on the perfect crystal, and the semilocal search for the defect's structures."]}}